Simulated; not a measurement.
{"formula": "SrAu2P", "space_group": "I-4m2", "property": "relaxed structure and formation energy", "method": {"name": "r²SCAN", "program": "our DFT code", "known_error": "On compounds other than oxides and halides in our tests, it missed measured formation enthalpies by 0.06 eV per atom and volumes by 1.6% on average. Its competing phases and elements may have used any of our builds. Put on one zero, their energies agreed within 0.13 meV per atom in nine of ten, but about one magnetic run in fifty ended in another state."}, "notes": ["A learned potential took the relaxation's first steps, and DFT finished it. No distortion of lower symmetry was looked for, except any that an order of spins or orbitals brings, so the crystal may be unstable against one.", "The values with spin–orbit coupling rest on a further run, with no atom moved. All the others leave it out. In our tests on six compounds, our DFT code and VASP differed by 0.01 eV per atom on average in the coupling's effect on the formation energy.", "The hull is built from a list of measured and predicted phases of these elements, in the same method. Most of those were relaxed by a learned potential and then loosely by DFT, which in a few left the potential's cell as it was.", "In our tests the cohesive energies of 22 transition metals missed by 0.4 eV per atom on average, and a compound carries its elements' errors in proportion.", "The states at the Fermi level are averaged over about 0.1 eV.", "The formation energy is relative to fcc Sr (ferromagnetic in r²SCAN, unlike the real metal; the moments lower that metal by about 8 meV per Sr atom), fcc Au and black P (measured enthalpies usually start from red P or else from white P, which lies higher).", "Our list of phases has no other structure of this formula, so none was compared."], "values": {"formation_energy_eV_per_atom": -0.746, "energy_above_hull_meV_per_atom": 45, "cohesive_energy_eV_per_atom": 3.75, "band_gap_eV": 0.0, "states_at_fermi_level_per_eV_per_atom": 0.52, "unenhanced_sommerfeld_coefficient_mJ_per_K2_per_mol_of_atoms": 1.23, "density_g_per_cm3": 9.24, "volume_Å3_per_atom": 23.03, "magnetic_order": "none", "formation_energy_with_spin_orbit_eV_per_atom": -0.759, "band_gap_with_spin_orbit_eV": 0.0, "states_at_fermi_level_with_spin_orbit_per_eV_per_atom": 0.49, "dimensions_of_bonding": 3, "is_polar": false, "nearest_neighbours_Å": {"Au–P": 2.4, "Sr–P": 3.25}, "neighbours": {"Sr": "4 P at 3.25 Å [SrP₄, with angles of 85 and 123°]", "Au": "2 P at 2.40 Å (131° apart) and 1 Au at 2.82 Å", "P": "4 Au at 2.40 Å and 4 Sr at 3.25 Å [PAu₄Sr₄ triangular dodecahedron]"}, "shortest_distances_of_other_pairs_Å": {"Sr–Au": 3.39}, "lowest_mixture_of_other_formulas": [{"formula": "SrAuP", "space_group": "P6_3/mmc", "share_of_atoms": 0.6, "formation_energy_eV_per_atom": -1.051, "structure_is_from": "the Materials Project"}, {"formula": "SrAu5", "space_group": "P6/mmm", "share_of_atoms": 0.3, "formation_energy_eV_per_atom": -0.482, "structure_is_from": "the Materials Project"}, {"formula": "AuP", "space_group": "Imma", "share_of_atoms": 0.1, "formation_energy_eV_per_atom": -0.157, "structure_is_from": "Alexandria"}], "energy_above_that_mixture_meV_per_atom": 45}, "structure": {"cell": {"a": 4.38, "c": 9.604}, "sites": [["Sr", "2a", 0, 0, 0], ["Au", "4e", 0, 0, 0.3533], ["P", "2c", 0, 0.5, 0.25]], "relaxed_in": "r²SCAN", "before_relaxation": {"source": "a calculated one from the Alexandria database", "space_group": "I-4m2", "cell": {"a": 4.418, "c": 9.682}, "sites": [["Sr", "2a", 0, 0, 0], ["Au", "4e", 0, 0, 0.3533], ["P", "2c", 0, 0.5, 0.25]]}}, "notes_on_the_results": {"notes": ["Through its 4 P, Sr shares corners with 12 Sr (Sr–P–Sr 85 to 123°). That count leaves out Au.", "No lower state came from starting with parallel spins."]}, "run_times": {"relaxation_and_ground_state": ["The learned potential PET-MAD, first guess at the structure, which DFT may not use (4 atoms): 11 s on 4 vCPUs (AMD EPYC).", "Our DFT code, r²SCAN single point, 4 runs (4 atoms): from 6 s (400 k-points, light settings) to 9 s (400 k-points, spin-polarised, light settings) on 4 vCPUs (AMD EPYC), summing to 31 s.", "Our DFT code, r²SCAN relaxation (4 atoms, 400 k-points, 5 steps): 7 s on 4 vCPUs (AMD EPYC).", "Our DFT code, r²SCAN relaxation (4 atoms, 2,304 k-points, 5 steps): 9 s on 16 vCPUs (AMD EPYC).", "Our DFT code, r²SCAN single point with band energies (4 atoms, 512 k-points, bands at 210 k-points): 13 s on 4 vCPUs (AMD EPYC).", "Our DFT code, r²SCAN single point with density of states (4 atoms, 1,728 k-points): 21 s on 4 vCPUs (AMD EPYC).", "Our DFT code, r²SCAN+SOC single point with density of states (4 atoms, 1,728 k-points): 22 s on 16 vCPUs (AMD EPYC).", "Together these used 14 vCPU-minutes."]}}